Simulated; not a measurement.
{"formula": "Ba6NiPt", "space_group": "P-31c", "property": "orbital make-up of the electronic states", "method": {"name": "r²SCAN, with Löwdin's projections of the states", "program": "our DFT code", "known_error": "In our tests on 61 crystals, our DFT code and VASP agreed within 0.05 eV on a centre and 1 point on a share nine times in ten, but another choice of orbitals often changes a share by 10 to 60% of itself, and typically moves a centre by 0.1 eV, or by 0.3 for an early metal's d and 0.7 for a metal's p."}, "notes": ["Our DFT code projects the states on free atoms' orbitals, made orthogonal by Löwdin's method, and our own script averages over energy, so counts and shares are approximate.", "The values leave out spin–orbit coupling.", "The remaining notes are on the crystal's structure and ground state.", "r²SCAN can give a metal moments that are too large, or that the real one lacks, and can choose the wrong order."], "caution": "Some of these results are doubtful; see the notes after them.", "values": {"filled_shells": null, "shares_at_the_fermi_level_percent": null}, "structure": {"cell": {"a": 7.806, "c": 14.857}, "sites": [["Ba", "12i", 0.0144, 0.3338, 0.1243], ["Ni", "2b", 0, 0, 0], ["Pt", "2c", "1/3", "2/3", 0.25]], "relaxed_in": "r²SCAN", "starting_structure": "a calculated one from the Alexandria database"}, "ground_state": {"method": "r²SCAN", "program": "our DFT code", "energy_above_hull_meV_per_atom": 45, "magnetic_order": "ferrimagnetic", "kind_of_order_is_decided_in_this_method": false}, "notes_on_the_results": {"notes": ["A run for this analysis departs from the ground state's: a moment differs by 0.21 μB. So one of the two isn't converged, or they are in different states. For that reason its figures, which follow, don't count as the crystal's values. Filled states per atom, of the shells that this analysis covers, with their centre, and in brackets their mean energies around the 10% and the 90% mark: Ba 5p, 6.0 electrons at −14.33 eV (−14.54 to −14.17); Ni 3d, 9.2 electrons at −1.29 eV (−1.36 to −1.19); Pt 5d, 9.5 electrons at −2.97 eV (−3.04 to −2.84). Energies are from the Fermi level, and states are counted down to −12 eV, or −17 for Ba 5p. A shell may have gaps between its marks, and a little weight in a distant band can pull either one far out.", "A run for this analysis departs from the ground state's: a moment differs by 0.21 μB. So one of the two isn't converged, or they are in different states. For that reason its figures, which follow, don't count as the crystal's values. States at the Fermi level, per eV and per atom of each element: Ba 5d 0.648, Ni 3d 0.136 and Pt 5d 0.046. So the states there are 73% Ba 5d, 3% Ni 3d, 1% Pt 5d and 23% in other orbitals. The d shell of Ba is wide enough to take in part of its neighbours' states, so its share can be too high. All the states, of both spins, per eV and atom: 0.664 at the Fermi level. Below it they average 0.969 over 0.3 eV and 1.500 over 1.5 eV, and above it 0.696 and 1.506. Within 1.5 eV of the Fermi level, and averaged over about 0.1 eV, that density is highest (6.06) at −1.30 eV, and stays above half of that from −1.43 to −1.18 eV. Unaveraged, it is under 0.002, as in a gap or a very light band, from about −1.92 to −1.42 eV.", "The remaining notes are on the crystal's structure and ground state.", "The magnetic order is undecided, since the lowest states are too close to rank with confidence.", "In its magnetic order, a distortion shifts atoms by up to 0.02 Å, which is averaged out in the structure that is given."]}, "run_times": {"this_property": ["Our DFT code, r²SCAN single point with density of states, 4 runs (32 atoms, 300-point k-mesh for the density of states, spin-polarised): from 26 min (108 k-points) to 38 min (192 k-points) on 32 vCPUs (Intel Xeon), summing to 2.2 h.", "Our DFT code, r²SCAN single point with density of states, 4 runs (32 atoms, 300-point k-mesh for the density of states, spin-polarised): from 43 min (108 k-points) to 98 min (192 k-points) on 16 vCPUs (AMD EPYC), summing to 4.8 h.", "Together these used 146 vCPU-hours.", "Of these, the runs added for the analysis of the shells (methods run: r²SCAN) used 72 vCPU-hours.", "Of these, the runs added for the analysis of the Fermi level (methods run: r²SCAN) used 73 vCPU-hours.", "A calculation may also rest on runs that weren't added for it."]}}